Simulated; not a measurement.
{"formula": "Nb2Fe2BiSb", "space_group": "Pm", "property": "Mössbauer parameters", "of": {"nucleus": "57Fe"}, "method": {"name": "r²SCAN", "program": "dft", "known_error": "In our tests its isomer shifts missed 37 measured ones by 0.07 mm/s on average, and its splittings were typically a quarter off, but far more in FeSi, FeP and FeSe and where d orbitals are nearly degenerate."}, "notes": ["The parameters are for atoms at rest. Velocities are for the γ ray of 14.41 keV. The splitting has the sign of eQVzz, for the excited level's tabulated quadrupole moment Q of +160 mb (Stone, IAEA, INDC(NDS)-0833, 2021). A site's number counts its element's sites in the structure's order.", "The isomer shift is against α-iron, at room temperature, from the density at the nucleus by a straight line that is fitted to the measured shifts of 37 sites.", "Spin–orbit coupling is left out, which can move the gradients at and beside Bi and Sb. In our tests it moved some heavy elements' by next to nothing, and Bi's in Bi₂Se₃ by over half.", "The remaining notes are on the crystal's structure and ground state.", "r²SCAN puts the magnetic metals Cr, Fe and Co too low in energy beside many of their compounds, so one that has been made can seem unstable, most of all where that element is among its competing phases."], "caution": "The crystal's structure or ground state is in some doubt; see the notes after the results.", "values": {"sites": {"Fe1": {"isomer_shift_mm_per_s": 0.05, "quadrupole_splitting_mm_per_s": 0.08, "Vzz_1e21_V_per_m2": 0.48, "asymmetry": 0.02, "Vzz_axis": "along its bonds to Bi and Nb"}, "Fe2": {"isomer_shift_mm_per_s": 0.05, "quadrupole_splitting_mm_per_s": -0.07, "Vzz_1e21_V_per_m2": -0.44, "asymmetry": 0.36, "Vzz_axis": "at 85° to its shortest bond (to Nb)"}, "Fe3": {"isomer_shift_mm_per_s": 0.07, "quadrupole_splitting_mm_per_s": -0.17, "Vzz_1e21_V_per_m2": -0.95, "asymmetry": 0.55, "Vzz_axis": "along b"}, "Fe4": {"isomer_shift_mm_per_s": 0.13, "quadrupole_splitting_mm_per_s": 0.09, "Vzz_1e21_V_per_m2": 0.53, "asymmetry": 0.07, "Vzz_axis": "at 56° to its shortest bond (to Bi)"}, "Fe5": {"isomer_shift_mm_per_s": 0.1, "quadrupole_splitting_mm_per_s": -0.04, "Vzz_1e21_V_per_m2": -0.23, "asymmetry": 0.1, "Vzz_axis": "at 84° to its shortest bond (to Nb)"}, "Fe6": {"isomer_shift_mm_per_s": 0.08, "quadrupole_splitting_mm_per_s": -0.1, "Vzz_1e21_V_per_m2": -0.59, "asymmetry": 0.64, "Vzz_axis": "along its bonds to Nb and Sb"}, "Fe7": {"isomer_shift_mm_per_s": 0.08, "quadrupole_splitting_mm_per_s": 0.15, "Vzz_1e21_V_per_m2": 0.82, "asymmetry": 0.73, "Vzz_axis": "along b"}, "Fe8": {"isomer_shift_mm_per_s": 0.04, "quadrupole_splitting_mm_per_s": 0.12, "Vzz_1e21_V_per_m2": 0.68, "asymmetry": 0.56, "Vzz_axis": "at 22° to its shortest bond (to Nb)"}}, "mean_isomer_shift_mm_per_s": 0.08}, "structure": {"cell": {"a": 10.367, "b": 4.228, "c": 10.384, "beta": 109.52}, "sites": [["Nb", "1a", 0, 0, 0], ["Nb", "1a", 0.2452, 0, 0.7509], ["Nb", "1a", 0.4967, 0, 0.5037], ["Nb", "1a", 0.7462, 0, 0.2579], ["Nb", "1b", 0.1218, 0.5, 0.384], ["Nb", "1b", 0.3713, 0.5, 0.1277], ["Nb", "1b", 0.6201, 0.5, 0.876], ["Nb", "1b", 0.8742, 0.5, 0.6261], ["Fe", "1a", 0.0009, 0, 0.7515], ["Fe", "1a", 0.2442, 0, 0.5066], ["Fe", "1a", 0.5013, 0, 0.2576], ["Fe", "1a", 0.7464, 0, 0.0021], ["Fe", "1b", 0.124, 0.5, 0.1226], ["Fe", "1b", 0.3686, 0.5, 0.8741], ["Fe", "1b", 0.6169, 0.5, 0.624], ["Fe", "1b", 0.8726, 0.5, 0.3848], ["Bi", "1a", 0.2465, 0, 0.2547], ["Bi", "1a", 0.4966, 0, 0.0032], ["Bi", "1a", 0.7477, 0, 0.752], ["Bi", "1b", 0.8732, 0.5, 0.1294], ["Sb", "1a", 0.9965, 0, 0.5037], ["Sb", "1b", 0.1227, 0.5, 0.876], ["Sb", "1b", 0.3714, 0.5, 0.6283], ["Sb", "1b", 0.6211, 0.5, 0.3794]], "relaxed_in": "r²SCAN", "starting_structure": "a calculated one from the Open Quantum Materials Database"}, "ground_state": {"method": "r²SCAN", "program": "dft", "energy_above_hull_meV_per_atom": 141, "magnetic_order": "none"}, "notes_on_the_results": {"notes": ["By Löwdin's projections, Fe3's d orbitals hold 7.13 electrons, and dxy + dx²−y² − (dxz + dyz)/2 − dz² is −0.01, with z along the axis of Vzz; Fe7's d orbitals hold 7.14 electrons, and dxy + dx²−y² − (dxz + dyz)/2 − dz² is +0.01, with z along the axis of Vzz; Fe8's d orbitals hold 7.12 electrons, and dxy + dx²−y² − (dxz + dyz)/2 − dz² is 0.00, with z along the axis of Vzz. These counts move charge from anions to cations, so they compare only between sites with like neighbours, and to about 0.03 electron. A positive imbalance makes Vzz more positive, but uneven p orbitals, which aren't counted, often outweigh it.", "The remaining notes are on the crystal's structure and ground state.", "Without spin–orbit coupling, a narrow gap in r²SCAN of a compound of Sb, Te, Hg or Tl can be too wide as well as too narrow."]}, "run_times": {"this_property": ["r²SCAN single point with electric field gradients (24 atoms, 100 k-points): 36 s on 16 vCPUs (AMD EPYC).", "r²SCAN single point (24 atoms, 100 k-points): 53 s on 16 vCPUs (AMD EPYC).", "Together these used 24 vCPU-minutes."]}}